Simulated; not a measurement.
{"formula": "AcPd2Al3", "space_group": "P6/mmm", "property": "relaxed structure and formation energy", "method": {"name": "r²SCAN", "program": "dft", "known_error": "On alloys and other crystals with few anions or none in our tests, it missed measured formation enthalpies by 0.05 eV per atom and volumes by 1.5% on average."}, "notes": ["A learned potential took the relaxation's first steps, and DFT finished it. No distortion of lower symmetry was looked for, except any that an order of spins or orbitals brings, so the crystal may be unstable against one.", "The values with spin–orbit coupling rest on a further run, with no atom moved. All the others leave it out.", "The hull is built from a list of measured and predicted phases of these elements, in the same method. Most of those were relaxed by a learned potential and then loosely by DFT, which in a few left the potential's cell as it was.", "In our tests the cohesive energies of 22 transition metals missed by 0.4 eV per atom on average, and a compound carries its elements' errors in proportion.", "The states at the Fermi level are averaged over about 0.1 eV.", "The formation energy is relative to fcc Ac, fcc Pd (ferromagnetic in r²SCAN, unlike the real metal; the moments lower that metal by about 10 meV per Pd atom) and fcc Al.", "Our list of phases has no other structure of this formula, so none was compared.", "Actinium has no stable isotope, so this crystal is radioactive."], "values": {"formation_energy_eV_per_atom": -0.817, "energy_above_hull_meV_per_atom": 0, "cohesive_energy_eV_per_atom": 4.57, "band_gap_eV": 0.0, "states_at_fermi_level_per_eV_per_atom": 0.42, "unenhanced_sommerfeld_coefficient_mJ_per_K2_per_mol_of_atoms": 0.99, "density_g_per_cm3": 7.43, "volume_Å3_per_atom": 19.41, "magnetic_order": "none", "formation_energy_with_spin_orbit_eV_per_atom": -0.819, "band_gap_with_spin_orbit_eV": 0.0, "states_at_fermi_level_with_spin_orbit_per_eV_per_atom": 0.41, "dimensions_of_bonding": 3, "is_polar": false, "nearest_neighbours_Å": {"Pd–Al": 2.68, "Ac–Pd": 3.23}, "neighbours": {"Ac": "6 Pd at 3.23 Å and 12 Al at 3.53 Å", "Pd": "6 Al at 2.68 Å, 3 Pd at 3.23 Å and 3 Ac at 3.23 Å", "Al": "4 Pd at 2.68 Å, 4 Al at 2.80 Å and 4 Ac at 3.53 Å [icosahedron]"}, "lowest_mixture_of_other_formulas": [{"formula": "AcPd2Al4", "space_group": "Pnma", "share_of_atoms": 0.583, "formation_energy_eV_per_atom": -0.78, "structure_is_by_analogy": true}, {"formula": "AcPd2Al2", "space_group": "P4/nmm", "share_of_atoms": 0.417, "formation_energy_eV_per_atom": -0.853, "structure_is_by_analogy": true}], "energy_above_that_mixture_meV_per_atom": -6}, "structure": {"cell": {"a": 5.601, "c": 4.286}, "sites": [["Ac", "1a", 0, 0, 0], ["Pd", "2c", "1/3", "2/3", 0], ["Al", "3g", 0.5, 0, 0.5]], "relaxed_in": "r²SCAN", "before_relaxation": {"source": "a calculated one from the Alexandria database", "space_group": "P6/mmm", "cell": {"a": 5.672, "c": 4.237}, "sites": [["Ac", "1a", 0, 0, 0], ["Pd", "2c", "1/3", "2/3", 0], ["Al", "3g", 0.5, 0, 0.5]]}}, "notes_on_the_results": {"notes": ["The relaxed crystal is itself among the listed phases, one built by analogy with a form of LaPd₂Al₃.", "No lower state came from starting with parallel spins."]}, "run_times": {"relaxation_and_ground_state": ["The learned potential PET-MAD, first guess at the structure, which DFT may not use (6 atoms): 12 s on 4 vCPUs (AMD EPYC).", "r²SCAN single point, 5 runs (6 atoms): from 9 s to 35 s (both of those: 392 k-points, spin-polarised, light settings) on 4 vCPUs (Intel Xeon), summing to 82 s.", "r²SCAN relaxation (6 atoms, 441 k-points, 5 steps): 32 s on 4 vCPUs (Intel Xeon).", "r²SCAN relaxation (6 atoms, 972 k-points, 5 steps): 9 s on 16 vCPUs (AMD EPYC).", "r²SCAN single point with band energies (6 atoms, 441 k-points, bands at 166 k-points): 22 s on 4 vCPUs (Intel Xeon).", "r²SCAN single point with density of states (6 atoms, 175 k-points, 1,400-point k-mesh for the density of states): 11 s on 4 vCPUs (Intel Xeon).", "r²SCAN+SOC single point with density of states (6 atoms, 175 k-points, 1,400-point k-mesh for the density of states): 33 s on 16 vCPUs (Intel Xeon).", "Together these used 22 vCPU-minutes."]}}